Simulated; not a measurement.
{"formula": "Sc3Rh7As4", "space_group": "C2/m", "property": "relaxed structure and formation energy", "method": {"name": "r²SCAN", "program": "dft", "known_error": "On compounds other than oxides and halides in our tests, it missed measured formation enthalpies by 0.06 eV per atom and volumes by 1.6% on average. Its competing phases and elements may have used any of our builds. Put on one zero, their energies agreed within 0.13 meV per atom in nine of ten, but about one magnetic run in fifty ended in another state."}, "notes": ["A learned potential took the relaxation's first steps, and DFT finished it. No distortion of lower symmetry was looked for, except any that an order of spins or orbitals brings, so the crystal may be unstable against one.", "The hull is built from a list of measured and predicted phases of these elements, in the same method. Most of those were relaxed by a learned potential and then loosely by DFT, which in a few left the potential's cell as it was.", "In our tests the cohesive energies of 22 transition metals missed by 0.4 eV per atom on average, and a compound carries its elements' errors in proportion.", "The states at the Fermi level are averaged over about 0.1 eV.", "A label such as Sc1 counts that element's sites, in the structure's order.", "The formation energy is relative to hcp Sc (ferromagnetic in r²SCAN, unlike the real metal; the moments lower that metal by about 40 meV per Sc atom), fcc Rh and black As (not its usual form).", "Our list of phases has no other structure of this formula, so none was compared."], "structure": {"cell": {"a": 14.811, "b": 3.95, "c": 9.095, "beta": 123.83}, "sites": [["Sc", "2a", 0, 0, 0], ["Sc", "4i", 0.3344, 0, 0.3417], ["Rh", "2c", 0, 0, 0.5], ["Rh", "4i", 0.1671, 0, 0.4294], ["Rh", "4i", 0.3024, 0, 0.96], ["Rh", "4i", 0.4896, 0, 0.712], ["As", "4i", 0.1086, 0, 0.8311], ["As", "4i", 0.3331, 0, 0.7323]], "relaxed_in": "r²SCAN", "before_relaxation": {"source": "a guess, made by putting other elements into another crystal's structure, and relaxing or resizing it with learned potentials", "space_group": "C2/m", "cell": {"a": 14.823, "b": 3.918, "c": 9.134, "beta": 123.94}, "sites": [["Sc", "2a", 0, 0, 0], ["Sc", "4i", 0.3337, 0, 0.3388], ["Rh", "2c", 0, 0, 0.5], ["Rh", "4i", 0.1673, 0, 0.4297], ["Rh", "4i", 0.3059, 0, 0.9637], ["Rh", "4i", 0.489, 0, 0.7145], ["As", "4i", 0.11, 0, 0.8302], ["As", "4i", 0.3327, 0, 0.7329]]}}, "values": {"formation_energy_eV_per_atom": -0.931, "energy_above_hull_meV_per_atom": 1, "cohesive_energy_eV_per_atom": 5.33, "band_gap_eV": 0.0, "states_at_fermi_level_per_eV_per_atom": 0.57, "unenhanced_sommerfeld_coefficient_mJ_per_K2_per_mol_of_atoms": 1.34, "density_g_per_cm3": 8.68, "volume_Å3_per_atom": 15.78, "magnetic_order": "none", "dimensions_of_bonding": 3, "is_polar": false, "nearest_neighbours_Å": {"Rh–As": 2.35, "Sc–As": 2.77, "Sc–Rh": 2.83}, "neighbours": {"Sc1": "6 As (2 at 2.77 and 4 at 3.04 Å) and 10 Rh (4 at 3.21, 2 at 3.26 and 4 at 3.38 Å) [ScAs₆ octahedron, angles 81 to 99°]", "Sc2": "10 Rh at 2.83 to 3.23 Å and 4 As (2 at 2.93 and 2 at 2.94 Å) [1 more As at 3.56 Å]", "Rh1": "2 As at 2.50 Å (180° apart), 6 Rh (4 at 2.82 and 2 at 2.88 Å) and 4 Sc at 2.84 Å", "Rh2 and Rh4": "3 As at 2.43 to 2.47 Å, 5 Rh at 2.76 to 2.88 Å and 4 Sc at 2.83 to 3.26 Å", "Rh3": "4 As (1 at 2.35, 1 at 2.42 and 2 at 2.54 Å), 3 Rh (2 at 2.84 and 1 at 2.86 Å) and 5 Sc (2 at 3.06, 1 at 3.23 and 2 at 3.38 Å) [RhAs₄ tetrahedron, angles 102 to 113°]", "As1": "6 Rh at 2.42 to 2.54 Å and 3 Sc (1 at 2.77 and 2 at 2.93 Å)", "As2": "5 Rh at 2.35 to 2.47 Å and 4 Sc (2 at 2.94 and 2 at 3.04 Å)"}, "shortest_distances_of_other_pairs_Å": {"Sc–Sc": 3.95}, "lowest_mixture_of_other_formulas": [{"formula": "Sc4Rh7As6", "space_group": "Im-3m", "share_of_atoms": 0.607, "formation_energy_eV_per_atom": -1.035, "structure_is_from": "Alexandria"}, {"formula": "Sc2Rh5As", "space_group": "Pbam", "share_of_atoms": 0.286, "formation_energy_eV_per_atom": -0.863, "structure_is_from": "Alexandria"}, {"formula": "Rh2As", "space_group": "Fm-3m", "share_of_atoms": 0.107, "formation_energy_eV_per_atom": -0.525, "structure_is_from": "the Materials Project"}], "energy_above_that_mixture_meV_per_atom": 1}, "notes_on_the_results": {"notes": ["Through its 6 As, Sc1 shares edges with 4 Sc and 10 Rh, and corners with 8 Sc (Sc–As–Sc 137 to 146°) and 12 Rh. Through its 4 As, Sc2 shares edges with 3 Sc and 5 Rh, and corners with 4 Sc (Sc–As–Sc 137 to 146°) and 12 Rh. Through its 2 to 4 As, each Rh shares edges with 0 to 5 Sc and 0 to 3 Rh, and corners with 3 to 8 Sc and 8 to 13 Rh (Rh–As–Rh 69 to 154°).", "The relaxed crystal is itself among the listed phases, one built by analogy with a form of Dy₃Rh₇As₄.", "No lower state came from starting with parallel or opposed spins."]}, "run_times": {"relaxation_and_ground_state": ["The learned potential PET-MAD, first guess at the structure, which DFT may not use (14 atoms): 12 s on 4 vCPUs (AMD EPYC).", "r²SCAN single point, 3 runs (14 atoms): from 15 s (144 k-points, light settings) to 27 s (48 k-points, spin-polarised) on 4 vCPUs (AMD EPYC), summing to 58 s.", "r²SCAN single point, 10 runs: from 10 s (14 atoms, 144 k-points, spin-polarised, light settings) to 33 s (28 atoms, 72 k-points, spin-polarised, light settings) on 16 vCPUs (AMD EPYC), summing to 3.3 min.", "r²SCAN relaxation (14 atoms, 200 k-points, 6 steps): 26 s on 16 vCPUs (AMD EPYC).", "r²SCAN single point with band energies (14 atoms, 240 k-points, bands at 315 k-points): 28 s on 16 vCPUs (AMD EPYC).", "Together these used 72 vCPU-minutes."]}}